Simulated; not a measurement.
{"formula": "Y2MgCo", "space_group": "P4/mmm", "property": "optical response and colour of a metal", "method": {"name": "r²SCAN", "program": "dft", "known_error": "In our tests on 21 metals, its reflectance near 633 nm missed the measured one by 4 percentage points in the median, but by 19 to 28 in copper, TiN and AuAl₂, and in an earlier test by 38 in VN."}, "notes": ["The spectrum is that of independent particles, without local fields or spin–orbit coupling. The free electrons' damping isn't calculated, but taken as 0.1 eV. The transitions between bands are smeared by 0.1 eV, and their lifetimes, which would smooth peaks and dips, are left out.", "A reflectance is a flat surface's at normal incidence, and the colour is that of its mirror reflection in daylight. They and ε are means over polarisations. The film is free-standing and has that mean ε, and the sunlight is AM1.5G. The sphere is far smaller than the wavelength, and a value for a range is a mean over photon energy. The dip is the lowest clear local minimum from 390 to 750 nm, and its place is only rough.", "These are the figures of the magnetic order that is given, and can change much with that order. The plasma energy and colour can be far off if the moments are false.", "The lowest plasmon is taken as the first energy at which ε₁ rises through zero with an ε₂ under 2, or under 5 if that zero is sharp. The strongest peak of energy loss can lie far higher. Over 8 eV ε₁ often grazes zero, so the plasmon can be many eV wide, and another zero could have counted. Its energy hasn't been tested against measurement.", "The remaining notes are on the crystal's structure and ground state.", "r²SCAN can give a metal moments that are too large, or that the real one lacks, and can choose the wrong order."], "values": {"unscreened_plasma_energy_of_free_electrons_eV": 3.33, "least_unscreened_plasma_energy_over_polarisations_eV": 2.61, "polarisation_of_plasmon_and_onset": "across c", "lowest_plasmon_eV": 12.03, "interband_onset_eV": null, "reflectance_percent": {"450 nm": 53, "550 nm": 51, "633 nm": 48, "650 nm": 49}, "permittivity_at_633_nm": {"ε1": 1.3, "ε2": 15}, "dip_in_reflectance": {"wavelength_nm": 610, "reflectance_percent": 48}, "interband_ε2": {"0.5 eV": 46, "0.75 eV": 52, "1 eV": 28, "1.25 eV": 22, "1.5 eV": 17, "2 eV": 15, "3 eV": 9.8, "5 eV": 6.8}, "colour_CIELAB": {"L*": 76, "a*": -2, "b*": -2, "C*": 3}, "sunlight_absorbed_by_an_opaque_piece_percent": 45, "daylight_through_a_10_nm_film_percent": 27, "width_of_hyperbolic_range_eV": 0.0, "absorption_of_a_small_sphere_in_water_um2_per_um3": {"400 to 700 nm": 19, "700 to 1350 nm": 7.2}, "mean_interband_ε2_from_800_to_2500_nm": 33}, "structure": {"cell": {"a": 3.45, "c": 8.055}, "sites": [["Y", "2g", 0, 0, 0.2976], ["Mg", "1c", 0.5, 0.5, 0], ["Co", "1d", 0.5, 0.5, 0.5]], "relaxed_in": "r²SCAN", "starting_structure": "a calculated one from the Alexandria database"}, "ground_state": {"method": "r²SCAN", "program": "dft", "energy_above_hull_meV_per_atom": 0, "magnetic_order": "ferromagnetic"}, "notes_on_the_results": {"notes": ["The free electrons' plasma energy is 3.33 eV (3.6 across c and 2.6 along c). The plasmon is given for light polarised across c, where the crystal conducts best. That polarisation's ε₁ first rises through zero at 1.53 eV, but with an ε₂ of 15 that is too damped to count as a plasmon. The lowest zero that is sharp, or has little loss, is the plasmon at 12.03 eV.", "Up to 8 eV, the mean ε₂ of the transitions between bands has a local peak of 53 at 0.7 eV. For light polarised across c, the ε₂ of the transitions between bands is already over 1 at 0.3 eV, the lowest energy that is looked at, so no onset is given. A clear window, in which it stays under 1 just above the plasmon, is looked for only where the plasmon lies under 5 eV.", "At 633 nm, by axis, ε is 2.9 + 16i across c and −1.9 + 15i along c. Depending on the polarisation, it reflects 47% across c and 52% along c, a contrast of 5 points.", "The absorption of a small sphere of it in water has no strong, clear peak between 0.5 and 5 eV, but rises to 77 μm² per μm³ by 5 eV. The sphere's plasmon needs ε₁ near −3.5 and a small ε₂.", "From 1.53 eV to 2.06 eV, ε₁ is negative for one polarisation and positive for another, and that is the widest of several such stretches. But to count as hyperbolic it has to be larger in size than ε₂ in both, and no such range is 0.05 eV wide. Within that stretch it comes nearest at 1.90 eV, where ε is 2.9 + 15i across c and −3.0 + 16i along c."]}, "run_times": {"this_property": ["r²SCAN single point with independent-particle optics (4 atoms, 3,136 k-points, 1,568-point k-mesh for the optics, 70 bands, k·p interpolation between the k-points, spin-polarised): 49 s on 16 vCPUs (Intel Xeon)."]}}